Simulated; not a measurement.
{"formula": "La3CoO6", "space_group": "Cmc2_1", "property": "surface energy and band edges", "of": {"face": "(1 1 0)", "termination": "O, with La at 0.29 Å, O at 0.45 Å and Co at 1.02 Å beneath it as cut"}, "method": {"name": "r²SCAN+U (U = 2.3 eV on Co) on a slab, with HSE06 for the band edges that are marked so", "program": "dft", "known_error": "Magnets with a gap are untested, and on ten faces of other crystals ionisation energies were on average 0.8 eV too low in r²SCAN and 0.4 eV off in HSE06, and up to 1.7 and 1.1 too low. No slab in those tests had a U."}, "notes": ["The slab was started in the crystal's magnetic order, and no other was tried at the face.", "The band edges are the crystal's own, and leave out the face's states in the gap.", "The moments are sizes, for each element's outermost atoms, however deep those lie. Each is within a sphere whose radius is about 0.4 of its atom's shortest bond, so a change in that bond at the face changes the value by that alone.", "The cut breaks 18.6 La–O (2.47 to 2.83 Å) bonds per nm², for the two new faces together.", "In the slab's middle, the orbitals that have a U started from the crystal's own filling. Near its faces they went on from a thinner slab's, which had started from that too. The free atoms were slightly shaken. The outer ions' other fillings weren't searched, and one may lie lower.", "The slab is bare and stoichiometric. A learned potential (PET-OMat) chose its cut and starting positions, from which r²SCAN+U relaxed it, with its middle held. A reconstruction may have been missed.", "The remaining notes are on the crystal's structure and ground state.", "In our tests on oxides, the gap in r²SCAN with a U missed measured ones by 0.5 eV on average, and was about as often too wide as too narrow.", "r²SCAN+U can choose the wrong magnetic order, or give one to a crystal that really has none."], "caution": "Some of these results are doubtful; see the notes after them.", "values": {"surface_energy_J_per_m2": 0.85, "ionisation_energy_eV": 4.52, "electron_affinity_eV": 2.54, "ionisation_energy_hse06_eV": 5.2, "electron_affinity_hse06_eV": 1.89, "gap_at_face_eV": 1.84, "filled_surface_states_above_valence_top_eV": 0.14, "tensile_surface_stress_averaged_over_directions_N_per_m": -0.1, "outer_atoms_move_out_from_slab_middle_A": {"O": -0.3}, "moment_within_spheres_of_topmost_atoms_μB": {"Co": 2.79}, "their_moment_within_spheres_in_the_crystal_μB": {"Co": 2.78}}, "structure": {"cell": {"a": 9.418, "b": 11.808, "c": 5.691}, "sites": [["La", "4a", 0, 0.1055, 0], ["La", "8b", 0.1972, 0.3898, 0.0411], ["Co", "4a", 0, 0.3144, 0.5754], ["O", "4a", 0, 0.2847, 0.2601], ["O", "4a", 0, 0.4524, 0.7223], ["O", "8b", 0.1514, 0.2403, 0.7472], ["O", "8b", 0.1593, 0.012, 0.2746]], "relaxed_in": "r²SCAN+U (U = 2.3 eV on Co)", "starting_structure": "a calculated one from the Open Quantum Materials Database", "slab": {"atoms": 60, "thickness_A": 22.1, "surface_cell": {"a": 5.69, "b": 7.55, "gamma": 90.0}}}, "ground_state": {"method": "r²SCAN+U", "program": "dft", "energy_above_hull_meV_per_atom": 9, "magnetic_order": "ferromagnetic"}, "notes_on_the_results": {"notes": ["Those differ slightly, which adds to the error of any difference between the runs, and can by itself fail a check.", "In HSE06 the crystal and the slab may have their open shells in different states, so its band edges are less sure."]}, "run_times": {"this_property": ["The learned potential PET-OMat, first guess at the structure, which DFT may not use (20 atoms): 9 s on 4 vCPUs (AMD EPYC).", "The learned potential PET-OMat, screening and relaxations of candidate slabs, 4 runs: from 59 s (at most 96 atoms, 1 face) to 7.0 min (at most 96 atoms, 12 faces) on 16 vCPUs (AMD EPYC), summing to 13 min.", "r²SCAN+U relaxation in a fixed cell, 6 runs (spin-polarised): from 38 s (20 atoms, 60 k-points, 5 steps) to 3.0 min (40 atoms, 6 k-points, cell with vacuum, 16 steps) on 16 vCPUs (AMD EPYC), summing to 12 min.", "r²SCAN+U single point, 3 runs (20 atoms, spin-polarised): from 50 s (48 k-points) to 59 s (60 k-points) on 4 vCPUs (AMD EPYC), summing to 2.7 min.", "r²SCAN+U single point, 5 runs (spin-polarised, cell with vacuum): from 25 s (40 atoms, 6 k-points) to 98 s (60 atoms, 12 k-points) on 16 vCPUs (AMD EPYC), summing to 4.8 min.", "r²SCAN+U single point with band energies (60 atoms, 12 k-points, bands at 29 k-points, spin-polarised, cell with vacuum): 4.5 min on 16 vCPUs (AMD EPYC).", "r²SCAN+U single point with band energies (20 atoms, 36 k-points, bands at 1 k-point, spin-polarised): 41 s on 4 vCPUs (AMD EPYC).", "HSE06 single point with band energies (20 atoms, 36 k-points, bands at 3 k-points, spin-polarised): 77 s on 16 vCPUs (AMD EPYC).", "HSE06 single point (40 atoms, 6 k-points, spin-polarised, cell with vacuum): 70 min on 16 vCPUs (AMD EPYC).", "r²SCAN+U single point, with its SCF unconverged, 3 runs (120 atoms, 6 k-points, spin-polarised, cell with vacuum): 51 to 63 min each on 32 vCPUs (AMD EPYC), summing to 2.8 h.", "r²SCAN+U single point, out of memory, 3 runs (120 atoms, spin-polarised, cell with vacuum): from 13 s (6 k-points) to 80 s (32 k-points) on 32 vCPUs, summing to 1.8 min.", "r²SCAN+U single point (120 atoms, 6 k-points, spin-polarised, cell with vacuum): 42 min on 32 vCPUs (AMD EPYC).", "Together these used 142 vCPU-hours.", "These runs were for 5 cuts of its faces together."]}}